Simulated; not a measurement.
{"material": "amorphous Ge₀.₉Hf₀.₁O₁.₂₂N₀.₅₂ on 4H-SiC", "family": "amorphous insulators on GaN and silicon carbide", "design": {"channel": "4H-SiC", "host": "Ge", "guest": "Hf", "share": 0.1, "nitrogen": 0.3}, "what": "one periodic stack of amorphous Ge₀.₉Hf₀.₁O₁.₂₂N₀.₅₂ and 4H-SiC(0001), with two interfaces", "formula": "Hf4C120Ge36H24N24O56Si120", "method": "Quenched from the melt with the learned potential PET-MAD, and partly relaxed in r²SCAN with the channel's inner planes held. The barriers use this stack's line-up, HSE06 edges for the channel, and dielectric-dependent PBE0 edges for the vibrating glass. The channel is two mirrored halves, whose backs are capped with hydrogen and face each other across a gap.", "check_against_measurements": {"summary": "Barriers for holes were compared with 18 photoemission values from three groups, mostly of simple oxides on GaN. A change of insulator within one group's values was 0.63 eV off, against 1.03 eV for predicting no change, but among the metal oxides alone it was hardly better than predicting no change. Barriers for electrons failed the same check (1.6 eV off, no better than no change), and oxynitrides, the interface's own dipole and the other properties are unchecked.", "properties": {"barrier for holes": {"bar": "missed, with an error in a change of 0.63 eV, where 0.5 was allowed and predicting no change gives 1.03", "least_change_taken_as_resolved": "0.65 eV"}}, "failed": {"barrier for electrons": "an error in a change of 1.63 eV, against a bar of 0.50 and 1.60 for predicting no change"}}, "caveats": ["By our own rule, a cell is partly crystallised if its cations' strongest Bragg peak is over half a perfect crystal's. Glassy ones have 0.15 to 0.4 of it, and some lie between.", "The hybrid's gaps of these glasses can miss those of real films by about 2 eV either way. Silica's is 9.9 eV against a measured 8.9 (Afanas'ev and Stesmans, 2000), and MgO's barriers on GaN are 2.3 eV for holes and 0.1 for electrons, against a measured 1.2 and 2.8 (Supardan and colleagues, 2019)."], "caution": "Some of these results are doubtful; see the notes after them.", "quench_ps": 13.8, "partly_crystallised": false, "strongest_bragg_peak_of_the_cations": 0.194, "barriers_ev": {"electrons": -0.415, "holes": 1.923}, "r2scan_gap_at_one_k_point_ev": 1.321, "largest_force_left_ev_angstrom": 0.058, "structure_from_learned_potential": {"lattice_angstrom": [[9.228, 5.328, 0.0], [-9.228, 5.328, 0.0], [0.0, 0.0, 45.652]], "sites_fractional": [["Si", 0.002, 0.5003, 0.6007], ["Si", 0.1607, 0.8293, 0.6001], ["Si", 0.0025, 0.9962, 0.6029], ["Si", 0.1653, 0.3334, 0.5977], ["Si", 0.3346, 0.6697, 0.5987], ["Si", 0.3339, 0.167, 0.5989], ["Si", 0.4916, 0.4938, 0.5995], ["Si", 0.6651, 0.8371, 0.6001], ["Si", 0.5015, 0.0085, 0.6018], ["Si", 0.6692, 0.3372, 0.5985], ["Si", 0.8262, 0.6694, 0.6022], ["Si", 0.8382, 0.1715, 0.6014], ["C", 0.1662, 0.6666, 0.5862], ["C", 0.3316, 0.9991, 0.5874], ["C", 0.1663, 0.1644, 0.5866], ["C", 0.332, 0.5012, 0.5851], ["C", 0.501, 0.8409, 0.5869], ["C", 0.4995, 0.3325, 0.5853], ["C", 0.66, 0.6649, 0.5874], ["C", 0.8368, 0.0022, 0.5882], ["C", 0.6694, 0.1687, 0.5869], ["C", 0.8356, 0.5057, 0.5877], ["C", 0.9954, 0.8308, 0.5865], ["C", 0.9996, 0.3347, 0.5854], ["Si", 0.166, 0.6663, 0.5451], ["Si", 0.3331, 0.9997, 0.5454], ["Si", 0.1661, 0.1653, 0.5451], ["Si", 0.3333, 0.5004, 0.5445], ["Si", 0.5005, 0.8355, 0.5453], ["Si", 0.4997, 0.3332, 0.5445], ["Si", 0.6657, 0.6663, 0.5455], ["Si", 0.8346, 0.0007, 0.546], ["Si", 0.6672, 0.1664, 0.5454], ["Si", 0.8343, 0.5018, 0.5456], ["Si", 0.9986, 0.8327, 0.5455], ["Si", 0.9995, 0.3335, 0.5448], ["C", 0.1667, 0.5, 0.5315], ["C", 0.3333, 0.8333, 0.5315], ["C", 0.1667, 1.0, 0.5315], ["C", 0.3333, 0.3333, 0.5315], ["C", 0.5, 0.6667, 0.5315], ["C", 0.5, 0.1667, 0.5315], ["C", 0.6667, 0.5, 0.5315], ["C", 0.8333, 0.8333, 0.5315], ["C", 0.6667, 1.0, 0.5315], ["C", 0.8333, 0.3333, 0.5315], ["C", 0.0, 0.6667, 0.5315], ["C", 0.0, 0.1667, 0.5315], ["Si", 0.1667, 0.5, 0.49], ["Si", 0.3333, 0.8333, 0.49], ["Si", 0.1667, 1.0, 0.49], ["Si", 0.3333, 0.3333, 0.49], ["Si", 0.5, 0.6667, 0.49], ["Si", 0.5, 0.1667, 0.49], ["Si", 0.6667, 0.5, 0.49], ["Si", 0.8333, 0.8333, 0.49], ["Si", 0.6667, 1.0, 0.49], ["Si", 0.8333, 0.3333, 0.49], ["Si", 0.0, 0.6667, 0.49], ["Si", 0.0, 0.1667, 0.49], ["C", 0.1667, 0.6667, 0.4762], ["C", 0.3333, 0.0, 0.4762], ["C", 0.1667, 0.1667, 0.4762], ["C", 0.3333, 0.5, 0.4762], ["C", 0.5, 0.8333, 0.4762], ["C", 0.5, 0.3333, 0.4762], ["C", 0.6667, 0.6667, 0.4762], ["C", 0.8333, 0.0, 0.4762], ["C", 0.6667, 0.1667, 0.4762], ["C", 0.8333, 0.5, 0.4762], ["C", 0.0, 0.8333, 0.4762], ["C", 0.0, 0.3333, 0.4762], ["Si", 0.1667, 0.6667, 0.4348], ["Si", 0.3333, 0.0, 0.4348], ["Si", 0.1667, 0.1667, 0.4348], ["Si", 0.3333, 0.5, 0.4348], ["Si", 0.5, 0.8333, 0.4348], ["Si", 0.5, 0.3333, 0.4348], ["Si", 0.6667, 0.6667, 0.4348], ["Si", 0.8333, 0.0, 0.4348], ["Si", 0.6667, 0.1667, 0.4348], ["Si", 0.8333, 0.5, 0.4348], ["Si", 0.0, 0.8333, 0.4348], ["Si", 0.0, 0.3333, 0.4348], ["C", 1.0, 0.5, 0.4212], ["C", 0.1667, 0.8333, 0.4212], ["C", 0.0, 0.0, 0.4212], ["C", 0.1667, 0.3333, 0.4212], ["C", 0.3333, 0.6667, 0.4212], ["C", 0.3333, 0.1667, 0.4212], ["C", 0.5, 0.5, 0.4212], ["C", 0.6667, 0.8333, 0.4212], ["C", 0.5, 1.0, 0.4212], ["C", 0.6667, 0.3333, 0.4212], ["C", 0.8333, 0.6667, 0.4212], ["C", 0.8333, 0.1667, 0.4212], ["Si", 1.0, 0.5, 0.3797], ["Si", 0.1667, 0.8333, 0.3797], ["Si", 0.0, 0.0, 0.3797], ["Si", 0.1667, 0.3333, 0.3797], ["Si", 0.3333, 0.6667, 0.3797], ["Si", 0.3333, 0.1667, 0.3797], ["Si", 0.5, 0.5, 0.3797], ["Si", 0.6667, 0.8333, 0.3797], ["Si", 0.5, 1.0, 0.3797], ["Si", 0.6667, 0.3333, 0.3797], ["Si", 0.8333, 0.6667, 0.3797], ["Si", 0.8333, 0.1667, 0.3797], ["C", 0.1667, 0.6667, 0.3659], ["C", 0.3333, 0.0, 0.3659], ["C", 0.1667, 0.1667, 0.3659], ["C", 0.3333, 0.5, 0.3659], ["C", 0.5, 0.8333, 0.3659], ["C", 0.5, 0.3333, 0.3659], ["C", 0.6667, 0.6667, 0.3659], ["C", 0.8333, 0.0, 0.3659], ["C", 0.6667, 0.1667, 0.3659], ["C", 0.8333, 0.5, 0.3659], ["C", 0.0, 0.8333, 0.3659], ["C", 0.0, 0.3333, 0.3659], ["H", 0.1667, 0.6667, 0.3424], ["H", 0.3333, 0.0, 0.3424], ["H", 0.1667, 0.1667, 0.3424], ["H", 0.3333, 0.5, 0.3424], ["H", 0.5, 0.8333, 0.3424], ["H", 0.5, 0.3333, 0.3424], ["H", 0.6667, 0.6667, 0.3424], ["H", 0.8333, 0.0, 0.3424], ["H", 0.6667, 0.1667, 0.3424], ["H", 0.8333, 0.5, 0.3424], ["H", 0.0, 0.8333, 0.3424], ["H", 0.0, 0.3333, 0.3424], ["Si", 0.0016, 0.5012, 0.9983], ["Si", 0.1679, 0.8395, 0.0], ["Si", 0.0032, 0.0055, 0.9986], ["Si", 0.1661, 0.3376, 0.0026], ["Si", 0.3342, 0.6793, 0.9978], ["Si", 0.33, 0.1744, 0.9985], ["Si", 0.4951, 0.5016, 0.9987], ["Si", 0.6637, 0.834, 0.9986], ["Si", 0.5062, 0.0109, 0.0004], ["Si", 0.6645, 0.3395, 0.0001], ["Si", 0.8327, 0.6756, 0.9971], ["Si", 0.8338, 0.1708, 0.0022], ["C", 0.1646, 0.6696, 0.013], ["C", 0.3354, 0.007, 0.0131], ["C", 0.1649, 0.1695, 0.0147], ["C", 0.3315, 0.5084, 0.0132], ["C", 0.5015, 0.8403, 0.0134], ["C", 0.4977, 0.336, 0.0137], ["C", 0.6662, 0.6694, 0.0134], ["C", 0.8331, 0.002, 0.0126], ["C", 0.6692, 0.1742, 0.0146], ["C", 0.8353, 0.5073, 0.0114], ["C", 0.9995, 0.8375, 0.0126], ["C", 0.9986, 0.337, 0.0148], ["Si", 0.1663, 0.6667, 0.0545], ["Si", 0.3338, 0.0015, 0.0547], ["Si", 0.1665, 0.1665, 0.0553], ["Si", 0.3337, 0.5025, 0.0547], ["Si", 0.5001, 0.8339, 0.0547], ["Si", 0.4994, 0.3336, 0.0547], ["Si", 0.6667, 0.6669, 0.0545], ["Si", 0.8333, 0.9997, 0.0547], ["Si", 0.6666, 0.1676, 0.0556], ["Si", 0.8339, 0.5021, 0.0541], ["Si", 0.9994, 0.8337, 0.0545], ["Si", 0.9997, 0.3343, 0.0557], ["C", 0.1667, 0.5, 0.0688], ["C", 0.3333, 0.8333, 0.0688], ["C", 0.1667, 1.0, 0.0688], ["C", 0.3333, 0.3333, 0.0688], ["C", 0.5, 0.6667, 0.0688], ["C", 0.5, 0.1667, 0.0688], ["C", 0.6667, 0.5, 0.0688], ["C", 0.8333, 0.8333, 0.0688], ["C", 0.6667, 1.0, 0.0688], ["C", 0.8333, 0.3333, 0.0688], ["C", 0.0, 0.6667, 0.0688], ["C", 0.0, 0.1667, 0.0688], ["Si", 0.1667, 0.5, 0.1103], ["Si", 0.3333, 0.8333, 0.1103], ["Si", 0.1667, 1.0, 0.1103], ["Si", 0.3333, 0.3333, 0.1103], ["Si", 0.5, 0.6667, 0.1103], ["Si", 0.5, 0.1667, 0.1103], ["Si", 0.6667, 0.5, 0.1103], ["Si", 0.8333, 0.8333, 0.1103], ["Si", 0.6667, 1.0, 0.1103], ["Si", 0.8333, 0.3333, 0.1103], ["Si", 0.0, 0.6667, 0.1103], ["Si", 0.0, 0.1667, 0.1103], ["C", 0.1667, 0.6667, 0.1241], ["C", 0.3333, 0.0, 0.1241], ["C", 0.1667, 0.1667, 0.1241], ["C", 0.3333, 0.5, 0.1241], ["C", 0.5, 0.8333, 0.1241], ["C", 0.5, 0.3333, 0.1241], ["C", 0.6667, 0.6667, 0.1241], ["C", 0.8333, 0.0, 0.1241], ["C", 0.6667, 0.1667, 0.1241], ["C", 0.8333, 0.5, 0.1241], ["C", 0.0, 0.8333, 0.1241], ["C", 0.0, 0.3333, 0.1241], ["Si", 0.1667, 0.6667, 0.1655], ["Si", 0.3333, 0.0, 0.1655], ["Si", 0.1667, 0.1667, 0.1655], ["Si", 0.3333, 0.5, 0.1655], ["Si", 0.5, 0.8333, 0.1655], ["Si", 0.5, 0.3333, 0.1655], ["Si", 0.6667, 0.6667, 0.1655], ["Si", 0.8333, 0.0, 0.1655], ["Si", 0.6667, 0.1667, 0.1655], ["Si", 0.8333, 0.5, 0.1655], ["Si", 0.0, 0.8333, 0.1655], ["Si", 0.0, 0.3333, 0.1655], ["C", 1.0, 0.5, 0.1791], ["C", 0.1667, 0.8333, 0.1791], ["C", 0.0, 0.0, 0.1791], ["C", 0.1667, 0.3333, 0.1791], ["C", 0.3333, 0.6667, 0.1791], ["C", 0.3333, 0.1667, 0.1791], ["C", 0.5, 0.5, 0.1791], ["C", 0.6667, 0.8333, 0.1791], ["C", 0.5, 1.0, 0.1791], ["C", 0.6667, 0.3333, 0.1791], ["C", 0.8333, 0.6667, 0.1791], ["C", 0.8333, 0.1667, 0.1791], ["Si", 1.0, 0.5, 0.2206], ["Si", 0.1667, 0.8333, 0.2206], ["Si", 0.0, 0.0, 0.2206], ["Si", 0.1667, 0.3333, 0.2206], ["Si", 0.3333, 0.6667, 0.2206], ["Si", 0.3333, 0.1667, 0.2206], ["Si", 0.5, 0.5, 0.2206], ["Si", 0.6667, 0.8333, 0.2206], ["Si", 0.5, 1.0, 0.2206], ["Si", 0.6667, 0.3333, 0.2206], ["Si", 0.8333, 0.6667, 0.2206], ["Si", 0.8333, 0.1667, 0.2206], ["C", 0.1667, 0.6667, 0.2344], ["C", 0.3333, 0.0, 0.2344], ["C", 0.1667, 0.1667, 0.2344], ["C", 0.3333, 0.5, 0.2344], ["C", 0.5, 0.8333, 0.2344], ["C", 0.5, 0.3333, 0.2344], ["C", 0.6667, 0.6667, 0.2344], ["C", 0.8333, 0.0, 0.2344], ["C", 0.6667, 0.1667, 0.2344], ["C", 0.8333, 0.5, 0.2344], ["C", 0.0, 0.8333, 0.2344], ["C", 0.0, 0.3333, 0.2344], ["H", 0.1667, 0.6667, 0.2579], ["H", 0.3333, 0.0, 0.2579], ["H", 0.1667, 0.1667, 0.2579], ["H", 0.3333, 0.5, 0.2579], ["H", 0.5, 0.8333, 0.2579], ["H", 0.5, 0.3333, 0.2579], ["H", 0.6667, 0.6667, 0.2579], ["H", 0.8333, 0.0, 0.2579], ["H", 0.6667, 0.1667, 0.2579], ["H", 0.8333, 0.5, 0.2579], ["H", 0.0, 0.8333, 0.2579], ["H", 0.0, 0.3333, 0.2579], ["N", 0.8171, 0.6878, 0.6405], ["O", 0.9938, 0.436, 0.7936], ["O", 0.1793, 0.7284, 0.8012], ["N", 0.9367, 0.1732, 0.8037], ["O", 0.828, 0.1815, 0.9649], ["O", 0.6459, 0.2407, 0.8594], ["Ge", 0.9213, 0.6781, 0.7208], ["N", 0.6234, 0.7578, 0.8581], ["N", 0.063, 0.9943, 0.7947], ["N", 0.0171, 0.0149, 0.9605], ["Ge", 0.5012, 0.633, 0.8866], ["N", 0.285, 0.6032, 0.749], ["Ge", 0.7673, 0.9218, 0.8784], ["O", 0.2037, 0.135, 0.9098], ["N", 0.8652, 0.7905, 0.7463], ["Ge", 0.5342, 0.2022, 0.6549], ["Ge", 0.462, 0.3886, 0.7616], ["O", 0.6582, 0.8419, 0.6358], ["Ge", 0.0074, 0.6857, 0.8766], ["Ge", 0.6009, 0.8225, 0.8221], ["Ge", 0.3421, 0.8777, 0.9468], ["O", 0.4012, 0.8226, 0.6873], ["O", 0.6847, 0.3196, 0.7997], ["N", 0.1895, 0.0469, 0.7331], ["O", 0.8158, 0.5942, 0.7992], ["O", 0.0085, 0.4876, 0.6366], ["N", 0.1647, 0.3271, 0.6349], ["N", 0.0371, 0.7644, 0.6917], ["O", 0.0252, 0.6398, 0.7503], ["Ge", 0.3607, 0.0711, 0.7389], ["O", 0.6385, 0.6489, 0.9096], ["O", 0.1788, 0.8513, 0.9644], ["O", 0.35, 0.1827, 0.6364], ["N", 0.3975, 0.8872, 0.8522], ["O", 0.1449, 0.3225, 0.967], ["O", 0.3414, 0.0312, 0.8055], ["Ge", 0.9266, 0.8567, 0.9373], ["Ge", 0.755, 0.7021, 0.7809], ["Ge", 0.3239, 0.3686, 0.8471], ["O", 0.1092, 0.3009, 0.7503], ["O", 0.3112, 0.186, 0.9634], ["O", 0.5232, 0.6425, 0.6783], ["Ge", 0.6703, 0.1879, 0.9462], ["O", 0.3406, 0.8836, 0.7495], ["Ge", 0.027, 0.347, 0.8233], ["N", 0.5144, 0.2613, 0.7464], ["O", 0.4468, 0.7328, 0.8004], ["O", 0.6779, 0.0249, 0.8841], ["Ge", 0.5821, 0.0465, 0.8551], ["Ge", 0.6935, 0.7358, 0.6602], ["O", 0.4685, 0.4696, 0.6352], ["Ge", 0.7567, 0.8858, 0.7242], ["Hf", 0.2246, 0.413, 0.7175], ["Ge", 0.2449, 0.1263, 0.8075], ["O", 0.3245, 0.2847, 0.7865], ["O", 0.1085, 0.8432, 0.85], ["Ge", 0.6308, 0.6469, 0.9485], ["Ge", 0.9437, 0.2042, 0.7655], ["O", 0.8008, 0.8297, 0.691], ["N", 0.7677, 0.4975, 0.7298], ["Ge", 0.4625, 0.668, 0.7651], ["Ge", 0.9786, 0.3248, 0.9416], ["O", 0.3367, 0.717, 0.9627], ["Ge", 0.8087, 0.2042, 0.7061], ["Ge", 0.3752, 0.6686, 0.6699], ["Ge", 0.6187, 0.3438, 0.7127], ["Hf", 0.6844, 0.4358, 0.8324], ["Ge", 0.2054, 0.7024, 0.764], ["N", 0.241, 0.1732, 0.8452], ["O", 0.6594, 0.8218, 0.9628], ["O", 0.2434, 0.2818, 0.6879], ["O", 0.2152, 0.4254, 0.8276], ["N", 0.8422, 0.5216, 0.8668], ["O", 0.8593, 0.9364, 0.9112], ["O", 0.7095, 0.2719, 0.6888], ["N", 0.3302, 0.9292, 0.9106], ["O", 0.8592, 0.1949, 0.6371], ["O", 0.1439, 0.6425, 0.8803], ["Ge", 0.8228, 0.3455, 0.8799], ["O", 0.4802, 0.061, 0.7123], ["O", 0.6514, 0.0104, 0.8233], ["O", 0.5054, 0.4379, 0.8343], ["O", 0.5055, 0.0393, 0.6384], ["O", 0.0033, 0.8116, 0.9019], ["O", 0.8306, 0.258, 0.745], ["O", 0.9074, 0.0414, 0.7444], ["O", 0.3616, 0.4558, 0.8806], ["O", 0.4156, 0.715, 0.9034], ["O", 0.4138, 0.4483, 0.7301], ["O", 0.6667, 0.3419, 0.6341], ["Hf", 0.1076, 0.0189, 0.877], ["O", 0.008, 0.4802, 0.9622], ["Ge", 0.1616, 0.1873, 0.9434], ["Ge", 0.0376, 0.9713, 0.7553], ["N", 0.5171, 0.0252, 0.962], ["O", 0.9837, 0.2954, 0.6912], ["O", 0.1445, 0.8162, 0.6354], ["O", 0.2136, 0.524, 0.6822], ["N", 0.5653, 0.5759, 0.7749], ["Ge", 0.0033, 0.8138, 0.657], ["Ge", 0.023, 0.3446, 0.6531], ["Ge", 0.3224, 0.7946, 0.8882], ["O", 0.714, 0.0179, 0.7041], ["O", 0.6671, 0.3313, 0.9641], ["O", 0.017, 0.9802, 0.6385], ["N", 0.8223, 0.6905, 0.9581], ["N", 0.5791, 0.8227, 0.7407], ["N", 0.9279, 0.0024, 0.8553], ["Ge", 0.9199, 0.002, 0.8162], ["O", 0.0627, 0.2599, 0.9188], ["N", 0.758, 0.8496, 0.8005], ["Hf", 0.8354, 0.442, 0.7714], ["O", 0.9428, 0.3198, 0.8574], ["Ge", 0.4787, 0.8964, 0.7207], ["Ge", 0.2609, 0.8687, 0.8263], ["Ge", 0.3133, 0.3215, 0.6536], ["N", 0.4827, 0.4956, 0.9624], ["N", 0.8108, 0.2902, 0.9174], ["O", 0.3416, 0.6804, 0.6336], ["O", 0.4971, 0.2991, 0.6821]]}, "structure_after_r2scan": {"lattice_angstrom": [[9.228, 5.328, 0.0], [-9.228, 5.328, 0.0], [0.0, 0.0, 45.652]], "sites_fractional": [["Si", 0.0012, 0.496, 0.6011], ["Si", 0.1608, 0.8257, 0.6003], ["Si", 0.0019, 0.9909, 0.6036], ["Si", 0.1637, 0.3296, 0.5976], ["Si", 0.3341, 0.666, 0.5993], ["Si", 0.3335, 0.1631, 0.5982], ["Si", 0.4912, 0.4902, 0.5994], ["Si", 0.6648, 0.8327, 0.6007], ["Si", 0.4998, 0.0026, 0.6013], ["Si", 0.6683, 0.3331, 0.599], ["Si", 0.8264, 0.6646, 0.602], ["Si", 0.8354, 0.1657, 0.6011], ["C", 0.1658, 0.6629, 0.5866], ["C", 0.3305, 0.9951, 0.5871], ["C", 0.1656, 0.1611, 0.5868], ["C", 0.3312, 0.4981, 0.5854], ["C", 0.5006, 0.8362, 0.5871], ["C", 0.4998, 0.3297, 0.5853], ["C", 0.6598, 0.6616, 0.5875], ["C", 0.8359, 0.9978, 0.5885], ["C", 0.6679, 0.165, 0.5868], ["C", 0.8349, 0.5011, 0.5879], ["C", 0.9957, 0.8274, 0.5866], ["C", 0.9978, 0.3306, 0.5856], ["Si", 0.1659, 0.6656, 0.5453], ["Si", 0.3328, 0.9988, 0.5452], ["Si", 0.1659, 0.1646, 0.5451], ["Si", 0.3331, 0.5001, 0.5446], ["Si", 0.5005, 0.8347, 0.5454], ["Si", 0.5, 0.3329, 0.5445], ["Si", 0.6655, 0.6656, 0.5456], ["Si", 0.8345, 0.9997, 0.5461], ["Si", 0.667, 0.1659, 0.5453], ["Si", 0.8343, 0.5009, 0.5457], ["Si", 0.9987, 0.8322, 0.5455], ["Si", 0.9993, 0.333, 0.5448], ["C", 0.1667, 0.5, 0.5315], ["C", 0.3333, 0.8333, 0.5315], ["C", 0.1667, 1.0, 0.5315], ["C", 0.3333, 0.3333, 0.5315], ["C", 0.5, 0.6667, 0.5315], ["C", 0.5, 0.1667, 0.5315], ["C", 0.6667, 0.5, 0.5315], ["C", 0.8333, 0.8333, 0.5315], ["C", 0.6667, 1.0, 0.5315], ["C", 0.8333, 0.3333, 0.5315], ["C", 0.0, 0.6667, 0.5315], ["C", 0.0, 0.1667, 0.5315], ["Si", 0.1667, 0.5, 0.49], ["Si", 0.3333, 0.8333, 0.49], ["Si", 0.1667, 1.0, 0.49], ["Si", 0.3333, 0.3333, 0.49], ["Si", 0.5, 0.6667, 0.49], ["Si", 0.5, 0.1667, 0.49], ["Si", 0.6667, 0.5, 0.49], ["Si", 0.8333, 0.8333, 0.49], ["Si", 0.6667, 1.0, 0.49], ["Si", 0.8333, 0.3333, 0.49], ["Si", 0.0, 0.6667, 0.49], ["Si", 0.0, 0.1667, 0.49], ["C", 0.1667, 0.6667, 0.4762], ["C", 0.3333, 0.0, 0.4762], ["C", 0.1667, 0.1667, 0.4762], ["C", 0.3333, 0.5, 0.4762], ["C", 0.5, 0.8333, 0.4762], ["C", 0.5, 0.3333, 0.4762], ["C", 0.6667, 0.6667, 0.4762], ["C", 0.8333, 0.0, 0.4762], ["C", 0.6667, 0.1667, 0.4762], ["C", 0.8333, 0.5, 0.4762], ["C", 0.0, 0.8333, 0.4762], ["C", 0.0, 0.3333, 0.4762], ["Si", 0.1667, 0.6667, 0.4348], ["Si", 0.3333, 0.0, 0.4348], ["Si", 0.1667, 0.1667, 0.4348], ["Si", 0.3333, 0.5, 0.4348], ["Si", 0.5, 0.8333, 0.4348], ["Si", 0.5, 0.3333, 0.4348], ["Si", 0.6667, 0.6667, 0.4348], ["Si", 0.8333, 0.0, 0.4348], ["Si", 0.6667, 0.1667, 0.4348], ["Si", 0.8333, 0.5, 0.4348], ["Si", 0.0, 0.8333, 0.4348], ["Si", 0.0, 0.3333, 0.4348], ["C", 1.0, 0.5, 0.4212], ["C", 0.1667, 0.8333, 0.4212], ["C", 0.0, 0.0, 0.4212], ["C", 0.1667, 0.3333, 0.4212], ["C", 0.3333, 0.6667, 0.4212], ["C", 0.3333, 0.1667, 0.4212], ["C", 0.5, 0.5, 0.4212], ["C", 0.6667, 0.8333, 0.4212], ["C", 0.5, 1.0, 0.4212], ["C", 0.6667, 0.3333, 0.4212], ["C", 0.8333, 0.6667, 0.4212], ["C", 0.8333, 0.1667, 0.4212], ["Si", 1.0, 0.5, 0.3797], ["Si", 0.1667, 0.8333, 0.3797], ["Si", 0.0, 0.0, 0.3797], ["Si", 0.1667, 0.3333, 0.3797], ["Si", 0.3333, 0.6667, 0.3797], ["Si", 0.3333, 0.1667, 0.3797], ["Si", 0.5, 0.5, 0.3797], ["Si", 0.6667, 0.8333, 0.3797], ["Si", 0.5, 1.0, 0.3797], ["Si", 0.6667, 0.3333, 0.3797], ["Si", 0.8333, 0.6667, 0.3797], ["Si", 0.8333, 0.1667, 0.3797], ["C", 0.1667, 0.6667, 0.3659], ["C", 0.3333, 0.0, 0.3659], ["C", 0.1667, 0.1667, 0.3659], ["C", 0.3333, 0.5, 0.3659], ["C", 0.5, 0.8333, 0.3659], ["C", 0.5, 0.3333, 0.3659], ["C", 0.6667, 0.6667, 0.3659], ["C", 0.8333, 0.0, 0.3659], ["C", 0.6667, 0.1667, 0.3659], ["C", 0.8333, 0.5, 0.3659], ["C", 0.0, 0.8333, 0.3659], ["C", 0.0, 0.3333, 0.3659], ["H", 0.1667, 0.6667, 0.3424], ["H", 0.3333, 0.0, 0.3424], ["H", 0.1667, 0.1667, 0.3424], ["H", 0.3333, 0.5, 0.3424], ["H", 0.5, 0.8333, 0.3424], ["H", 0.5, 0.3333, 0.3424], ["H", 0.6667, 0.6667, 0.3424], ["H", 0.8333, 0.0, 0.3424], ["H", 0.6667, 0.1667, 0.3424], ["H", 0.8333, 0.5, 0.3424], ["H", 0.0, 0.8333, 0.3424], ["H", 0.0, 0.3333, 0.3424], ["Si", 0.0026, 0.4978, 0.9984], ["Si", 0.1689, 0.837, 0.0], ["Si", 0.0045, 0.0032, 0.9997], ["Si", 0.1656, 0.3343, 0.003], ["Si", 0.335, 0.6757, 0.9985], ["Si", 0.3317, 0.1738, 0.9989], ["Si", 0.4972, 0.5006, 0.9982], ["Si", 0.6662, 0.8343, 0.9996], ["Si", 0.5058, 0.0079, 0.0006], ["Si", 0.6661, 0.3362, 0.9999], ["Si", 0.8339, 0.6715, 0.9984], ["Si", 0.8347, 0.1682, 0.0031], ["C", 0.1654, 0.6676, 0.0129], ["C", 0.3354, 0.0052, 0.0129], ["C", 0.1667, 0.1682, 0.0151], ["C", 0.3325, 0.5051, 0.0129], ["C", 0.5023, 0.8381, 0.0136], ["C", 0.5, 0.3353, 0.0133], ["C", 0.667, 0.6679, 0.0136], ["C", 0.8349, 0.0006, 0.0133], ["C", 0.6694, 0.1714, 0.0147], ["C", 0.8361, 0.5038, 0.0116], ["C", 0.0012, 0.8349, 0.013], ["C", 0.9994, 0.335, 0.0152], ["Si", 0.166, 0.6662, 0.0546], ["Si", 0.3338, 0.0012, 0.0547], ["Si", 0.1667, 0.1663, 0.0556], ["Si", 0.3337, 0.5017, 0.0546], ["Si", 0.5002, 0.8337, 0.0549], ["Si", 0.4998, 0.3336, 0.0546], ["Si", 0.6666, 0.6664, 0.0547], ["Si", 0.8336, 0.9995, 0.0551], ["Si", 0.6664, 0.1671, 0.0557], ["Si", 0.834, 0.5012, 0.0542], ["Si", 0.9998, 0.8332, 0.0548], ["Si", 0.9999, 0.3341, 0.0559], ["C", 0.1667, 0.5, 0.0688], ["C", 0.3333, 0.8333, 0.0688], ["C", 0.1667, 1.0, 0.0688], ["C", 0.3333, 0.3333, 0.0688], ["C", 0.5, 0.6667, 0.0688], ["C", 0.5, 0.1667, 0.0688], ["C", 0.6667, 0.5, 0.0688], ["C", 0.8333, 0.8333, 0.0688], ["C", 0.6667, 1.0, 0.0688], ["C", 0.8333, 0.3333, 0.0688], ["C", 0.0, 0.6667, 0.0688], ["C", 0.0, 0.1667, 0.0688], ["Si", 0.1667, 0.5, 0.1103], ["Si", 0.3333, 0.8333, 0.1103], ["Si", 0.1667, 1.0, 0.1103], ["Si", 0.3333, 0.3333, 0.1103], ["Si", 0.5, 0.6667, 0.1103], ["Si", 0.5, 0.1667, 0.1103], ["Si", 0.6667, 0.5, 0.1103], ["Si", 0.8333, 0.8333, 0.1103], ["Si", 0.6667, 1.0, 0.1103], ["Si", 0.8333, 0.3333, 0.1103], ["Si", 0.0, 0.6667, 0.1103], ["Si", 0.0, 0.1667, 0.1103], ["C", 0.1667, 0.6667, 0.1241], ["C", 0.3333, 0.0, 0.1241], ["C", 0.1667, 0.1667, 0.1241], ["C", 0.3333, 0.5, 0.1241], ["C", 0.5, 0.8333, 0.1241], ["C", 0.5, 0.3333, 0.1241], ["C", 0.6667, 0.6667, 0.1241], ["C", 0.8333, 0.0, 0.1241], ["C", 0.6667, 0.1667, 0.1241], ["C", 0.8333, 0.5, 0.1241], ["C", 0.0, 0.8333, 0.1241], ["C", 0.0, 0.3333, 0.1241], ["Si", 0.1667, 0.6667, 0.1655], ["Si", 0.3333, 0.0, 0.1655], ["Si", 0.1667, 0.1667, 0.1655], ["Si", 0.3333, 0.5, 0.1655], ["Si", 0.5, 0.8333, 0.1655], ["Si", 0.5, 0.3333, 0.1655], ["Si", 0.6667, 0.6667, 0.1655], ["Si", 0.8333, 0.0, 0.1655], ["Si", 0.6667, 0.1667, 0.1655], ["Si", 0.8333, 0.5, 0.1655], ["Si", 0.0, 0.8333, 0.1655], ["Si", 0.0, 0.3333, 0.1655], ["C", 1.0, 0.5, 0.1791], ["C", 0.1667, 0.8333, 0.1791], ["C", 0.0, 0.0, 0.1791], ["C", 0.1667, 0.3333, 0.1791], ["C", 0.3333, 0.6667, 0.1791], ["C", 0.3333, 0.1667, 0.1791], ["C", 0.5, 0.5, 0.1791], ["C", 0.6667, 0.8333, 0.1791], ["C", 0.5, 1.0, 0.1791], ["C", 0.6667, 0.3333, 0.1791], ["C", 0.8333, 0.6667, 0.1791], ["C", 0.8333, 0.1667, 0.1791], ["Si", 1.0, 0.5, 0.2206], ["Si", 0.1667, 0.8333, 0.2206], ["Si", 0.0, 0.0, 0.2206], ["Si", 0.1667, 0.3333, 0.2206], ["Si", 0.3333, 0.6667, 0.2206], ["Si", 0.3333, 0.1667, 0.2206], ["Si", 0.5, 0.5, 0.2206], ["Si", 0.6667, 0.8333, 0.2206], ["Si", 0.5, 1.0, 0.2206], ["Si", 0.6667, 0.3333, 0.2206], ["Si", 0.8333, 0.6667, 0.2206], ["Si", 0.8333, 0.1667, 0.2206], ["C", 0.1667, 0.6667, 0.2344], ["C", 0.3333, 0.0, 0.2344], ["C", 0.1667, 0.1667, 0.2344], ["C", 0.3333, 0.5, 0.2344], ["C", 0.5, 0.8333, 0.2344], ["C", 0.5, 0.3333, 0.2344], ["C", 0.6667, 0.6667, 0.2344], ["C", 0.8333, 0.0, 0.2344], ["C", 0.6667, 0.1667, 0.2344], ["C", 0.8333, 0.5, 0.2344], ["C", 0.0, 0.8333, 0.2344], ["C", 0.0, 0.3333, 0.2344], ["H", 0.1667, 0.6667, 0.2579], ["H", 0.3333, 0.0, 0.2579], ["H", 0.1667, 0.1667, 0.2579], ["H", 0.3333, 0.5, 0.2579], ["H", 0.5, 0.8333, 0.2579], ["H", 0.5, 0.3333, 0.2579], ["H", 0.6667, 0.6667, 0.2579], ["H", 0.8333, 0.0, 0.2579], ["H", 0.6667, 0.1667, 0.2579], ["H", 0.8333, 0.5, 0.2579], ["H", 0.0, 0.8333, 0.2579], ["H", 0.0, 0.3333, 0.2579], ["N", 0.8178, 0.6784, 0.6403], ["O", 0.0104, 0.4066, 0.7947], ["O", 0.1814, 0.7019, 0.8007], ["N", 0.9547, 0.142, 0.8043], ["O", 0.8307, 0.1755, 0.966], ["O", 0.6493, 0.1986, 0.8608], ["Ge", 0.9216, 0.6408, 0.7203], ["N", 0.6173, 0.7152, 0.8573], ["N", 0.0652, 0.9524, 0.7958], ["N", 0.0222, 0.009, 0.9616], ["Ge", 0.4983, 0.5994, 0.8863], ["N", 0.2898, 0.5739, 0.7496], ["Ge", 0.7653, 0.8701, 0.8804], ["O", 0.2, 0.1064, 0.911], ["N", 0.8681, 0.7545, 0.7465], ["Ge", 0.5217, 0.1883, 0.6532], ["Ge", 0.4566, 0.3541, 0.7628], ["O", 0.6589, 0.8335, 0.6366], ["Ge", 0.0077, 0.651, 0.8759], ["Ge", 0.6029, 0.7862, 0.8219], ["Ge", 0.3449, 0.8683, 0.9468], ["O", 0.411, 0.8124, 0.6892], ["O", 0.7077, 0.2804, 0.8008], ["N", 0.1981, 0.0079, 0.7348], ["O", 0.8138, 0.5542, 0.7994], ["O", 0.0057, 0.4794, 0.6373], ["N", 0.159, 0.3192, 0.635], ["N", 0.0351, 0.7384, 0.6914], ["O", 0.034, 0.6112, 0.7498], ["Ge", 0.3713, 0.0388, 0.7423], ["O", 0.6533, 0.6766, 0.9098], ["O", 0.1801, 0.8467, 0.9638], ["O", 0.3487, 0.1759, 0.636], ["N", 0.4007, 0.8483, 0.8528], ["O", 0.1383, 0.311, 0.9675], ["O", 0.3488, 0.0039, 0.8072], ["Ge", 0.9493, 0.8467, 0.9396], ["Ge", 0.7543, 0.6629, 0.7808], ["Ge", 0.3308, 0.3273, 0.8493], ["O", 0.1157, 0.272, 0.7485], ["O", 0.3165, 0.1912, 0.9637], ["O", 0.5271, 0.6331, 0.6788], ["Ge", 0.6749, 0.1799, 0.9467], ["O", 0.3575, 0.8581, 0.7512], ["Ge", 0.0386, 0.3146, 0.8245], ["N", 0.5165, 0.2317, 0.7497], ["O", 0.45, 0.7066, 0.7999], ["O", 0.6769, 0.9752, 0.887], ["Ge", 0.5872, 0.0043, 0.8574], ["Ge", 0.6954, 0.7248, 0.6601], ["O", 0.4654, 0.4616, 0.6352], ["Ge", 0.7681, 0.8549, 0.7259], ["Hf", 0.2327, 0.3944, 0.7171], ["Ge", 0.2442, 0.0914, 0.8088], ["O", 0.3141, 0.2481, 0.7871], ["O", 0.113, 0.8099, 0.8502], ["Ge", 0.6403, 0.657, 0.9493], ["Ge", 0.9572, 0.1735, 0.7661], ["O", 0.807, 0.8115, 0.691], ["N", 0.7699, 0.4636, 0.7321], ["Ge", 0.4666, 0.6371, 0.7652], ["Ge", 0.9861, 0.3164, 0.9428], ["O", 0.3383, 0.7106, 0.9632], ["Ge", 0.8201, 0.1813, 0.707], ["Ge", 0.3793, 0.6602, 0.6701], ["Ge", 0.6227, 0.3027, 0.7152], ["Hf", 0.6873, 0.3909, 0.8322], ["Ge", 0.2145, 0.678, 0.7638], ["N", 0.2332, 0.1329, 0.8467], ["O", 0.6668, 0.8273, 0.9636], ["O", 0.255, 0.2667, 0.6872], ["O", 0.2252, 0.3968, 0.8329], ["N", 0.8428, 0.4857, 0.8661], ["O", 0.8992, 0.9241, 0.9093], ["O", 0.7277, 0.2555, 0.6906], ["N", 0.335, 0.9004, 0.9093], ["O", 0.8531, 0.184, 0.6371], ["O", 0.1411, 0.6049, 0.8802], ["Ge", 0.828, 0.3131, 0.8799], ["O", 0.5079, 0.0472, 0.7175], ["O", 0.6624, 0.9751, 0.8257], ["O", 0.5039, 0.3829, 0.8331], ["O", 0.5002, 0.0278, 0.6379], ["O", 0.0099, 0.7728, 0.9028], ["O", 0.8415, 0.2271, 0.7464], ["O", 0.9178, 0.0077, 0.7461], ["O", 0.3949, 0.4116, 0.8833], ["O", 0.3892, 0.6538, 0.903], ["O", 0.4161, 0.4193, 0.7312], ["O", 0.6616, 0.3326, 0.6348], ["Hf", 0.1002, 0.9784, 0.8796], ["O", 0.0102, 0.4738, 0.9623], ["Ge", 0.1634, 0.1777, 0.9431], ["Ge", 0.0445, 0.9315, 0.7565], ["N", 0.5155, 0.0206, 0.962], ["O", 0.9926, 0.2772, 0.6909], ["O", 0.1464, 0.8111, 0.6357], ["O", 0.223, 0.5133, 0.6833], ["N", 0.5622, 0.5405, 0.7768], ["Ge", 0.0024, 0.7993, 0.6574], ["Ge", 0.0145, 0.3313, 0.6527], ["Ge", 0.318, 0.7559, 0.8885], ["O", 0.7228, 0.9933, 0.7068], ["O", 0.6711, 0.3243, 0.9641], ["O", 0.0159, 0.9708, 0.6392], ["N", 0.8256, 0.6868, 0.9594], ["N", 0.5893, 0.7917, 0.7414], ["N", 0.9213, 0.9514, 0.8555], ["Ge", 0.9208, 0.9623, 0.8166], ["O", 0.0705, 0.2527, 0.9188], ["N", 0.7594, 0.8116, 0.8004], ["Hf", 0.8495, 0.4106, 0.7724], ["O", 0.9459, 0.2829, 0.8578], ["Ge", 0.507, 0.8818, 0.7214], ["Ge", 0.2671, 0.8375, 0.8268], ["Ge", 0.3077, 0.3139, 0.6523], ["N", 0.4915, 0.5016, 0.9615], ["N", 0.8167, 0.2733, 0.9181], ["O", 0.3407, 0.6749, 0.6344], ["O", 0.4967, 0.2599, 0.6854]]}, "definitions": "The barrier for holes is the channel's valence edge less the insulator's, and that for electrons is the insulator's conduction edge less the channel's. By our own rule, the glass's valence edge passes over one filled level for every 20 anions, which in oxides usually puts it 0.2 to 0.7 eV under the highest, and with nitrogen can put it further. Its conduction edge passes over up to as many empty levels that are spread over fewer than ten atoms.", "notes_on_the_results": {"known_limit": "Against 12 measured cases on GaN and SiC, ten of this method's conduction edges were within about 0.8 eV, as often high as low. MgO's was about 3 eV too low, and that of an oxide of Al and Ti 1.5 eV too high. So a change in the barrier for electrons between insulators was no better than predicting none. "}, "run_times": ["r²SCAN and HSE06 on the channel's crystal (8 atoms): 8 s on 16 vCPUs (Intel Xeon).", "melt, quench and vibrations of the glass with PET-MAD, 6 runs (115 atoms): 2,182 to 2,386 s each on 4 vCPUs (AMD EPYC).", "r²SCAN relaxation of the glass in the DFT code, 6 runs (115 atoms): 84 to 651 s each on 16 vCPUs (AMD EPYC, Intel Xeon).", "levels of the glass in the DFT code, once with HSE06 and twice with dielectric-dependent PBE0, 6 runs (115 atoms): 529 to 920 s each on 16 vCPUs (AMD EPYC, Intel Xeon).", "melt and quench of the insulator on the channel with PET-MAD, 10 runs (288 atoms): 850 to 1,805 s each on 16 vCPUs (AMD EPYC, Intel Xeon).", "r²SCAN relaxation of the stack in the DFT code, 10 runs (384 atoms): 177 to 505 s each on 16 vCPUs (AMD EPYC)."]}